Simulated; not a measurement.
{"formula": "Y10Al3Sb3", "space_group": "P-62m", "property": "magnetic moments under pressure", "method": {"name": "r²SCAN, from cells of slightly less and more volume with the shape and atoms relaxed, at 0 K", "program": "dft", "known_error": "In our tests of r²SCAN on three strongly magnetic metals, the net moment's fall with pressure was within 12% of the measured one in two of them, but three times too small in YFe₂, and in 29 crystals whose d ln m/d ln V was 1 or more, another meta-GGA found no magnetic order in half, and typically differed by a factor of two in the rest."}, "notes": ["The values leave out spin–orbit coupling."], "caution": "The crystal's structure or ground state is in some doubt; see the notes after the results.", "structure": {"cell": {"a": 8.852, "c": 6.527}, "sites": [["Y", "3f", 0.2394, 0, 0], ["Y", "3g", 0.7601, 0, 0.5], ["Y", "4h", "1/3", "2/3", 0.2422], ["Al", "3f", 0.6048, 0, 0], ["Sb", "3g", 0.3961, 0, 0.5]], "relaxed_in": "r²SCAN", "starting_structure": "a guess, made by putting other elements into another crystal's structure, and relaxing or resizing it with learned potentials"}, "values": {"log_moment_slope_with_log_volume": 3.66, "hydrostatic_bulk_modulus_GPa": 63.3}, "ground_state": {"method": "r²SCAN", "program": "dft", "energy_above_hull_meV_per_atom": 0, "magnetic_order": "ferromagnetic", "kind_of_order_is_decided_in_this_method": false}, "notes_on_the_results": {"notes": ["With 2% less and more volume (steps of 0.02 in ln V), and the shape and atoms relaxed, in the same magnetic order, the pressure changes by +1.32 and −1.22 GPa, which is a bulk modulus of 63.3 GPa. Each 1% of volume changes a by 0.27% and c by 0.45%.", "The integral of the spin density's size, which is 0.08 μB per atom, changes by −7.20% when squeezed and by +7.43% when stretched, so d ln m/d ln V is 3.66. The net moment changes by −0.075 and +0.076 μB per formula unit.", "The remaining notes are on the crystal's structure and ground state.", "The magnetic order is undecided, since the lowest states are too close to rank with confidence. DFT often gives a metal weak moments that the real one lacks, so this one's may not be real."]}, "run_times": {"this_property": ["r²SCAN relaxation in a fixed cell, 5 runs (16 atoms, 288 k-points, spin-polarised): from 64 s (1 step) to 2.4 min (4 steps) on 16 vCPUs (Intel Xeon), summing to 10 min."]}}